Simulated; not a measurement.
{"formula": "GaAlO3", "space_group": "Pna2_1", "property": "point defect", "of": {"defect": "Al vacancy", "site": ["Al", "4a", 0.1888, 0.1576, 0.4093]}, "method": {"name": "HSE06 supercell at one k-point, with the atoms held where r²SCAN left them after a search in PBEsol, and corrected for its size", "program": "VASP 6.6.1, with our DFT code for the band gap and the permittivities, and pydefect 0.10.1 for the correction", "known_error": "This sort of defect wasn't checked systematically, but donors' levels deeper than 0.1 eV were 0.3 eV from measured ones on average, and anion vacancies' 0.5 eV; it binds localised holes less deeply than our study in r²SCAN, by up to 2 eV in the widest gaps."}, "notes": ["At a charge of −1 or above, the vacancy's holes can bond the anions around it in many ways. So further starting structures brought those anions together, or moved one towards the empty site. The most promising new structures, if any, were also relaxed in r²SCAN, and count where it finds them clearly lower. A still lower one isn't ruled out.", "Only the nearest neighbours are listed, so longer bonds may be left out.", "The remaining notes are on the crystal's structure and ground state.", "The gap in r²SCAN is typically 20 to 30% too narrow, by our tests."], "caution": "Some of these results are doubtful; see the notes after them.", "structure": {"cell": {"a": 4.94, "b": 8.513, "c": 9.063}, "sites": [["Ga", "4a", 0.1811, 0.1495, 0], ["Ga", "4a", 0.1848, 0.8421, 0.1862], ["Al", "4a", 0.1787, 0.4659, 0.2016], ["Al", "4a", 0.1888, 0.1576, 0.4093], ["O", "4a", 0.0175, 0.6793, 0.0592], ["O", "4a", 0.0301, 0.3359, 0.0597], ["O", "4a", 0.0372, 0.0126, 0.5605], ["O", "4a", 0.1491, 0.8308, 0.8223], ["O", "4a", 0.1511, 0.5073, 0.7909], ["O", "4a", 0.1685, 0.155, 0.7954]], "relaxed_in": "r²SCAN", "starting_structure": "a calculated one from the Materials Project"}, "values": {"host_band_gap_eV": 5.28, "stable_charges": null, "transition_levels": [{"charges": "+2/+1", "above_valence_band_eV": null, "below_conduction_band_eV": null}, {"charges": "+1/-2", "above_valence_band_eV": null, "below_conduction_band_eV": null}, {"charges": "-2/-3", "above_valence_band_eV": 2.39, "below_conduction_band_eV": 2.89}]}, "ground_state": {"method": "r²SCAN", "program": "our DFT code", "energy_above_hull_meV_per_atom": 30, "magnetic_order": "none"}, "notes_on_the_results": {"notes": ["Charges from +3 to −3 were calculated, in a supercell of 80 atoms whose images lie 9.8 Å apart. There, at one mean-value k-point, away from Γ, VASP relaxed 74 defect structures with PBEsol, and then, with r²SCAN, the best at each charge that the defect held. A relaxation stops, often at its first step in the second functional, once it is predicted to gain under 4 meV more in the first or 8 meV in the second, and that gain is counted. One that runs out of steps may have up to 50 meV left. The size correction (after Kumagai and Oba) uses a static permittivity of 13.6 to 15.5 by axis. Of two sites it is on the one that is lowest at a charge of −3, by 0.10 eV in PBEsol. Its other charges were started only there, and on another site its levels may differ.", "VASP then ran HSE06 on four of the defect's structures and on the perfect cell, with the atoms held. Those are the states that were stable in r²SCAN or might become so, and the hybrid hasn't tested any other charge. The valence-band top is the perfect cell's highest level, moved by r²SCAN's step from its k-point to the true top, and the gap of 5.3 eV is HSE06's by our DFT code.", "As the Fermi level rises through the gap, the defect's charge seems to go from +2 to +1, then −2, then −3. (+2/+1) isn't settled, and came out 1.23 eV above the valence-band top and 4.06 eV below the conduction-band bottom. (+1/−2) isn't settled: at a charge of −1, a further hole may well be held like the one before it, but this method can't show by how much. The charge of +1 may not be stable at all, since the state at a charge of −1 may lie lower. (−2/−3) lies 2.39 eV above the valence-band top and 2.89 eV below the conduction-band bottom.", "Counting from the valence-band top, the study from r²SCAN's energies, in the same gap, has (+2/+1) at 1.31 eV; (+1/−2) unsettled at 1.78 eV; (−2/−3) at 3.12 eV. That study's energy at a charge of −2 isn't plain r²SCAN's, whose self-interaction tends to spread a carrier. The trapped hole's energy is taken from its orbital, as calculated in the same structure without that carrier. Not all of that study's levels are settled.", "At a charge of −3, its 6 nearest O (at first 1.85 to 2.19 Å away) move about 0.2 Å outwards. At a charge of −2, with one unpaired electron and 80% of the atoms' spin on one O, its 6 nearest O (at first 1.85 to 2.19 Å away) move by 0.1 to 0.3 Å outwards. At a charge of +1, one O atom nearby moves 1.7 Å, into the empty site, and then has 2 O at 1.49 Å. At a charge of +2, with one unpaired electron and 93% of the atoms' spin on three O, one O atom nearby moves 1.8 Å, into the empty site, and then has 2 O at 1.38 Å.", "At a charge of +2, HSE06 leaves a force of 1.7 eV/Å, net of any in the perfect cell, on an atom, so that state might gain up to some tenths of an eV by relaxing. With self-interaction taken out, the study in r²SCAN traps a hole 3.12 eV from the valence-band top, at a charge of −2. Methods can differ by half an eV or more on such a carrier, even on one structure.", "These further numbers aren't settled. By HSE06's own states, at +2, +1, −2 and −3, (+1/−2) lies 2.07 eV above the valence-band top.", "The study in r²SCAN has these doubts, which the hybrid hasn't tested. With the Fermi level at the conduction-band bottom, Ga on Al's site and a distant vacancy of Ga together cost 1.4 eV less, so there this vacancy may turn into such a pair.", "HSE06 often makes so wide a gap too narrow, by a few tenths of an eV or, in the widest, by over 2 eV, so levels may lie further from one edge or both than is given, and one just inside the true gap may be missed.", "Another form of this crystal is 3 meV per atom lower, so this one may be unstable to a distortion that this supercell can't hold."]}, "run_times": {"this_property": ["Our DFT code, r²SCAN single point (40 atoms, 24 k-points): 20 s on 4 vCPUs (AMD EPYC).", "Our DFT code, HSE06 single point with band energies (40 atoms, 16 k-points, bands at 1 k-point): 2.2 min on 16 vCPUs (AMD EPYC).", "Our DFT code, r²SCAN single point with band energies (40 atoms, 54 k-points, bands at 4 k-points): 14 s on 16 vCPUs (AMD EPYC).", "Our DFT code, r²SCAN DFPT Γ-point phonons, permittivity and Born charges with their ground state (40 atoms, 24 k-points, further k-points of its own for the field's response): 2.5 min on 16 vCPUs (AMD EPYC).", "pydefect, finite-size charge corrections, 93 runs: 2 to 4 s each on 4 vCPUs, summing to 4.2 min.", "Its runs, timed or not, include those on the perfect crystal, and the semilocal search for the defect's structures."]}}